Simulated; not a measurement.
{"formula": "Ag3SiS4", "space_group": "I-42m", "property": "electric field gradients and quadrupole couplings", "method": {"name": "r²SCAN", "program": "dft", "known_error": "In our tests on 74 crystals, 83 quadrupole couplings of various elements lay typically 10% from the measured ones, and within 25% four times in five, though small ones can be far off."}, "notes": ["The gradients are for atoms at rest. Vzz is the tensor's principal value of largest size. A coupling is the size of eQVzz/h, for the isotope's tabulated quadrupole moment Q (Stone, IAEA, INDC(NDS)-0833, 2021). A site's number counts its element's sites in the structure's order."], "caution": "Some of these results are doubtful; see the notes after them.", "structure": {"cell": {"a": 5.604, "c": 11.065}, "sites": [["Ag", "2a", 0, 0, 0], ["Ag", "4d", 0, 0.5, 0.25], ["Si", "2b", 0, 0, 0.5], ["S", "8i", 0.2194, 0.2194, 0.389]], "relaxed_in": "r²SCAN", "starting_structure": "a calculated one from the Open Quantum Materials Database"}, "values": {"sites": {"Ag1": {"Vzz_1e21_V_per_m2": 5.37, "asymmetry": 0.0}, "Ag2": {"Vzz_1e21_V_per_m2": -2.63, "asymmetry": 0.0}, "Si": {"Vzz_1e21_V_per_m2": 0.04}, "S": {"Vzz_1e21_V_per_m2": 7.59, "asymmetry": 0.13, "Vzz_axis": "towards a neighbouring Si", "isotope": "33S", "quadrupole_coupling_size_MHz": 12.7, "highest_NQR_line_MHz": 6.39}}}, "ground_state": {"method": "r²SCAN", "program": "dft", "energy_above_hull_meV_per_atom": 30, "magnetic_order": "none"}, "notes_on_the_results": {"notes": ["Among the atoms of S, Vzz lies along 4 different directions.", "By Löwdin's projections, S's p orbital along the axis of Vzz holds 1.41 electrons, and the two across it 1.69 each on average. These counts move charge from anions to cations, so they compare only between sites with like neighbours, and to about 0.03 electron. In our tests such counts followed large changes of a gradient, but not always those of about 10%.", "At Ag1, Ag2 and Si, a coarser mesh of k-points may change the gradient by up to a quarter, or by 0.04 × 10²¹ V/m² where it is small.", "At Si the asymmetry comes out as 0.00. Only Vzz is given as a value, and it shows only that the gradient is near zero, since in a metal so small a one may be mostly the k-mesh's noise."]}, "run_times": {"this_property": ["r²SCAN single point with electric field gradients (8 atoms, 2,304 k-points): 15 s on 16 vCPUs (AMD EPYC).", "r²SCAN single point with electric field gradients (8 atoms, 1,024 k-points): 27 s on 4 vCPUs (AMD EPYC).", "r²SCAN single point (8 atoms, 600 k-points): 23 s on 4 vCPUs (AMD EPYC).", "Together these used 7.3 vCPU-minutes."]}}